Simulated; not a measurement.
{"series": "Selective deposition: each inhibitor on Ru(0001), with a full layer of H in fcc hollows", "what_changes": "the inhibitor", "about": "These values are gathered from the members' own records, and the series may have further members that aren't given here. A pair of members is compared in the methods that have both. The methods disagree on it if two put it in opposite orders, each by more than any stated margin, and it's otherwise too close to tell if one is within that margin. Signs are counted likewise. A percentage is null where the mean size is within the margin. Agreement between methods doesn't show that they're right.", "quantities": [{"quantity": "the whole molecule's adsorption energy, in eV", "methods_and_checks": ["Plane-wave PAW DFT on slabs in the DFT code. Learned potentials proposed the structures, r²SCAN+rVV10 converged them, and any other method is a single point on those. Energies have no zero-point terms. The fastest of the searched reactions is taken for each member, by transition-state theory at 250 °C and 10 Pa, so its sort can change along the series. No rate can exceed the gas's collisions with a site. A star marks what is bound to the surface, and an amorphous face is one small patch, whose sites may not be typical. A product can fall back until its by-product leaves, or until a further step uses it up, which is assumed to take a second. An H atom that splits off an arriving molecule on a metal is assumed not to return. This method's transition states missed our check against measurements: r²SCAN+rVV10 put 18 of 19, mostly of small molecules on silicon and metals, lower against the gas than experiments do, and was off by 0.38 eV on average (76% of their mean size, or 3.7 decades in a rate at 250 °C), and rev-vdW-DF2 by 0.30 eV (59%). A second check judged r²SCAN+rVV10's mean errors by pass marks that we fixed beforehand. Its measurements are mostly of small molecules, and its desorptions mostly of weakly bound ones, near 200 K. The 55 free-energy barriers to desorption from metals were 22% off, mostly too high, which passes, but is no better than guessing one value for all (rev-vdW-DF2 was 30% off, mostly too low, and misses). Without Au and Ag r²SCAN+rVV10's error is 32%, which would miss. The 31 on bare oxides and graphite were 18% off, which passes (rev-vdW-DF2 was 29% off, and misses). The 20 prefactors of desorption were 1.5 decades off, mostly too high, which only just passes, but is no better than guessing one value for all. The 16 free-energy barriers to a first reaction on metals were 26% off, mostly too low, which misses (rev-vdW-DF2 was 26% off, mostly too low, and misses). The 14 free-energy barriers to a layer's decomposition on metals were 51% off, mostly too high, which misses, and is no better than guessing one value for all (rev-vdW-DF2 was 50% off, and misses). The worst was four times too high, in a perfect layer that left its fragments no free site, and 3 more layers gave no value. The 10 chances that a precursor reacts at a collision were 4.2 decades off, too high in 8, which misses, and is no better than guessing one value for all (rev-vdW-DF2 was 4.0 decades off, too high in 8, and misses). About half of those references are our estimates from the dose that saturates a face, whereas the calculation is for its best site. The 12 chances that H₂ or CH₄ reacts at a collision with a metal were 1.6 decades off, too high in 12, which passes (rev-vdW-DF2 was 1.0 decades off, too high in 10, and passes). The 43 full layers' densities were 27% off, which misses. On metals the outcome was right for 42 of 43 molecules that react on heating, and 18 of 27 that leave whole, which misses. Another 5 of its slowest cases hadn't ended. No rate was checked for a precursor of Mo, Ru or Hf, on a native oxide, or for any precursor on a layer. These are calculated steps on ideal slabs, and no forecast of whether or where a film grows, even where the methods agree. A rule that we built on such steps called 22 of 50 published cases of selective deposition rightly (44%), where always saying “no selectivity” gets 25."], "members": [{"member": "BuSH [butanethiol]", "r²SCAN+rVV10": -0.65, "rev-vdW-DF2": -0.56, "optB88-vdW": -0.69}, {"member": "SiMe₃(NMe₂) [(dimethylamino)trimethylsilane]", "note": "A ligand's leaving with one of the face's H wasn't among the sorts that were searched, and its top might be lower.", "r²SCAN+rVV10": -0.71, "rev-vdW-DF2": -0.61, "optB88-vdW": -0.77}, {"member": "aniline", "r²SCAN+rVV10": -0.82, "rev-vdW-DF2": -0.68, "optB88-vdW": -0.82}], "agreement": {"margin": 0.03, "all methods": {"on_each_member's_sign": {"agree": 3, "disagree": 0}, "on_each_pair's_order": {"agree": 3, "disagree": 0}}, "rev-vdW-DF2 against r²SCAN+rVV10": {"on_each_member's_sign": {"agree": 3, "disagree": 0}, "on_each_pair's_order": {"agree": 3, "disagree": 0}, "mean_difference": 0.11, "mean_absolute_difference_as_percent_of_the_mean_size": 15.1, "mean_absolute_difference_in_changes_between_members_as_percent_of_their_mean_size": 29.4}, "optB88-vdW against r²SCAN+rVV10": {"on_each_member's_sign": {"agree": 3, "disagree": 0}, "on_each_pair's_order": {"agree": 3, "disagree": 0}, "mean_difference": -0.0333, "mean_absolute_difference_as_percent_of_the_mean_size": 4.6, "mean_absolute_difference_in_changes_between_members_as_percent_of_their_mean_size": 35.3}}}, {"quantity": "the energy of the fastest reaction's top, from the reactants, in eV", "methods_and_checks": ["Plane-wave PAW DFT on slabs in the DFT code. Learned potentials proposed the structures, r²SCAN+rVV10 converged them, and any other method is a single point on those. Energies have no zero-point terms. The fastest of the searched reactions is taken for each member, by transition-state theory at 250 °C and 10 Pa, so its sort can change along the series. No rate can exceed the gas's collisions with a site. A star marks what is bound to the surface, and an amorphous face is one small patch, whose sites may not be typical. A product can fall back until its by-product leaves, or until a further step uses it up, which is assumed to take a second. An H atom that splits off an arriving molecule on a metal is assumed not to return. This method's transition states missed our check against measurements: r²SCAN+rVV10 put 18 of 19, mostly of small molecules on silicon and metals, lower against the gas than experiments do, and was off by 0.38 eV on average (76% of their mean size, or 3.7 decades in a rate at 250 °C), and rev-vdW-DF2 by 0.30 eV (59%). A second check judged r²SCAN+rVV10's mean errors by pass marks that we fixed beforehand. Its measurements are mostly of small molecules, and its desorptions mostly of weakly bound ones, near 200 K. The 55 free-energy barriers to desorption from metals were 22% off, mostly too high, which passes, but is no better than guessing one value for all (rev-vdW-DF2 was 30% off, mostly too low, and misses). Without Au and Ag r²SCAN+rVV10's error is 32%, which would miss. The 31 on bare oxides and graphite were 18% off, which passes (rev-vdW-DF2 was 29% off, and misses). The 20 prefactors of desorption were 1.5 decades off, mostly too high, which only just passes, but is no better than guessing one value for all. The 16 free-energy barriers to a first reaction on metals were 26% off, mostly too low, which misses (rev-vdW-DF2 was 26% off, mostly too low, and misses). The 14 free-energy barriers to a layer's decomposition on metals were 51% off, mostly too high, which misses, and is no better than guessing one value for all (rev-vdW-DF2 was 50% off, and misses). The worst was four times too high, in a perfect layer that left its fragments no free site, and 3 more layers gave no value. The 10 chances that a precursor reacts at a collision were 4.2 decades off, too high in 8, which misses, and is no better than guessing one value for all (rev-vdW-DF2 was 4.0 decades off, too high in 8, and misses). About half of those references are our estimates from the dose that saturates a face, whereas the calculation is for its best site. The 12 chances that H₂ or CH₄ reacts at a collision with a metal were 1.6 decades off, too high in 12, which passes (rev-vdW-DF2 was 1.0 decades off, too high in 10, and passes). The 43 full layers' densities were 27% off, which misses. On metals the outcome was right for 42 of 43 molecules that react on heating, and 18 of 27 that leave whole, which misses. Another 5 of its slowest cases hadn't ended. No rate was checked for a precursor of Mo, Ru or Hf, on a native oxide, or for any precursor on a layer. These are calculated steps on ideal slabs, and no forecast of whether or where a film grows, even where the methods agree. A rule that we built on such steps called 22 of 50 published cases of selective deposition rightly (44%), where always saying “no selectivity” gets 25."], "members": [{"member": "BuSH [butanethiol]", "note": "BuSH → SBu* + H*, by S–H scission.", "r²SCAN+rVV10": 0.31, "rev-vdW-DF2": 0.36, "optB88-vdW": 0.35}, {"member": "SiMe₃(NMe₂) [(dimethylamino)trimethylsilane]", "note": "SiMe₃(NMe₂) → C₅H₁₄NSi* + H*, by C–H scission. Its saddle is very loose, or another motion's. A ligand's leaving with one of the face's H wasn't among the sorts that were searched, and its top might be lower.", "r²SCAN+rVV10": 0.67, "rev-vdW-DF2": 0.72, "optB88-vdW": 0.64}, {"member": "aniline", "note": "aniline → NHPh* + H*, by N–H scission.", "r²SCAN+rVV10": 1.21, "rev-vdW-DF2": 1.27, "optB88-vdW": 1.23}], "agreement": {"margin": 0.03, "all methods": {"on_each_member's_sign": {"agree": 3, "disagree": 0}, "on_each_pair's_order": {"agree": 3, "disagree": 0}}, "rev-vdW-DF2 against r²SCAN+rVV10": {"on_each_member's_sign": {"agree": 3, "disagree": 0}, "on_each_pair's_order": {"agree": 3, "disagree": 0}, "mean_difference": 0.0533, "mean_absolute_difference_as_percent_of_the_mean_size": 7.3, "mean_absolute_difference_in_changes_between_members_as_percent_of_their_mean_size": 1.1}, "optB88-vdW against r²SCAN+rVV10": {"on_each_member's_sign": {"agree": 3, "disagree": 0}, "on_each_pair's_order": {"agree": 3, "disagree": 0}, "mean_difference": 0.01, "mean_absolute_difference_as_percent_of_the_mean_size": 4.1, "mean_absolute_difference_in_changes_between_members_as_percent_of_their_mean_size": 7.8}}}, {"quantity": "the fastest reaction's barrier from the bound molecule, in eV", "methods_and_checks": ["Plane-wave PAW DFT on slabs in the DFT code. Learned potentials proposed the structures, r²SCAN+rVV10 converged them, and any other method is a single point on those. Energies have no zero-point terms. The fastest of the searched reactions is taken for each member, by transition-state theory at 250 °C and 10 Pa, so its sort can change along the series. No rate can exceed the gas's collisions with a site. A star marks what is bound to the surface, and an amorphous face is one small patch, whose sites may not be typical. A product can fall back until its by-product leaves, or until a further step uses it up, which is assumed to take a second. An H atom that splits off an arriving molecule on a metal is assumed not to return. This method's transition states missed our check against measurements: r²SCAN+rVV10 put 18 of 19, mostly of small molecules on silicon and metals, lower against the gas than experiments do, and was off by 0.38 eV on average (76% of their mean size, or 3.7 decades in a rate at 250 °C), and rev-vdW-DF2 by 0.30 eV (59%). A second check judged r²SCAN+rVV10's mean errors by pass marks that we fixed beforehand. Its measurements are mostly of small molecules, and its desorptions mostly of weakly bound ones, near 200 K. The 55 free-energy barriers to desorption from metals were 22% off, mostly too high, which passes, but is no better than guessing one value for all (rev-vdW-DF2 was 30% off, mostly too low, and misses). Without Au and Ag r²SCAN+rVV10's error is 32%, which would miss. The 31 on bare oxides and graphite were 18% off, which passes (rev-vdW-DF2 was 29% off, and misses). The 20 prefactors of desorption were 1.5 decades off, mostly too high, which only just passes, but is no better than guessing one value for all. The 16 free-energy barriers to a first reaction on metals were 26% off, mostly too low, which misses (rev-vdW-DF2 was 26% off, mostly too low, and misses). The 14 free-energy barriers to a layer's decomposition on metals were 51% off, mostly too high, which misses, and is no better than guessing one value for all (rev-vdW-DF2 was 50% off, and misses). The worst was four times too high, in a perfect layer that left its fragments no free site, and 3 more layers gave no value. The 10 chances that a precursor reacts at a collision were 4.2 decades off, too high in 8, which misses, and is no better than guessing one value for all (rev-vdW-DF2 was 4.0 decades off, too high in 8, and misses). About half of those references are our estimates from the dose that saturates a face, whereas the calculation is for its best site. The 12 chances that H₂ or CH₄ reacts at a collision with a metal were 1.6 decades off, too high in 12, which passes (rev-vdW-DF2 was 1.0 decades off, too high in 10, and passes). The 43 full layers' densities were 27% off, which misses. On metals the outcome was right for 42 of 43 molecules that react on heating, and 18 of 27 that leave whole, which misses. Another 5 of its slowest cases hadn't ended. No rate was checked for a precursor of Mo, Ru or Hf, on a native oxide, or for any precursor on a layer. These are calculated steps on ideal slabs, and no forecast of whether or where a film grows, even where the methods agree. A rule that we built on such steps called 22 of 50 published cases of selective deposition rightly (44%), where always saying “no selectivity” gets 25."], "members": [{"member": "BuSH [butanethiol]", "note": "BuSH → SBu* + H*, by S–H scission.", "r²SCAN+rVV10": 0.96, "rev-vdW-DF2": 0.92, "optB88-vdW": 1.04}, {"member": "SiMe₃(NMe₂) [(dimethylamino)trimethylsilane]", "note": "SiMe₃(NMe₂) → C₅H₁₄NSi* + H*, by C–H scission. Its saddle is very loose, or another motion's. A ligand's leaving with one of the face's H wasn't among the sorts that were searched, and its top might be lower.", "r²SCAN+rVV10": 1.38, "rev-vdW-DF2": 1.33, "optB88-vdW": 1.41}, {"member": "aniline", "note": "aniline → NHPh* + H*, by N–H scission.", "r²SCAN+rVV10": 2.02, "rev-vdW-DF2": 1.95, "optB88-vdW": 2.04}], "agreement": {"margin": 0.03, "all methods": {"on_each_member's_sign": {"agree": 3, "disagree": 0}, "on_each_pair's_order": {"agree": 3, "disagree": 0}}, "rev-vdW-DF2 against r²SCAN+rVV10": {"on_each_member's_sign": {"agree": 3, "disagree": 0}, "on_each_pair's_order": {"agree": 3, "disagree": 0}, "mean_difference": -0.0533, "mean_absolute_difference_as_percent_of_the_mean_size": 3.7, "mean_absolute_difference_in_changes_between_members_as_percent_of_their_mean_size": 2.8}, "optB88-vdW against r²SCAN+rVV10": {"on_each_member's_sign": {"agree": 3, "disagree": 0}, "on_each_pair's_order": {"agree": 3, "disagree": 0}, "mean_difference": 0.0433, "mean_absolute_difference_as_percent_of_the_mean_size": 3.0, "mean_absolute_difference_in_changes_between_members_as_percent_of_their_mean_size": 5.7}}}, {"quantity": "the fastest reaction's effective free-energy barrier G at 250 °C and 10 Pa, in eV, such that its rate for a site is (kT/h) exp(−G/kT)", "methods_and_checks": ["Plane-wave PAW DFT on slabs in the DFT code. Learned potentials proposed the structures, r²SCAN+rVV10 converged them, and any other method is a single point on those. Energies have no zero-point terms. The fastest of the searched reactions is taken for each member, by transition-state theory at 250 °C and 10 Pa, so its sort can change along the series. No rate can exceed the gas's collisions with a site. A star marks what is bound to the surface, and an amorphous face is one small patch, whose sites may not be typical. A product can fall back until its by-product leaves, or until a further step uses it up, which is assumed to take a second. An H atom that splits off an arriving molecule on a metal is assumed not to return. This method's transition states missed our check against measurements: r²SCAN+rVV10 put 18 of 19, mostly of small molecules on silicon and metals, lower against the gas than experiments do, and was off by 0.38 eV on average (76% of their mean size, or 3.7 decades in a rate at 250 °C), and rev-vdW-DF2 by 0.30 eV (59%). A second check judged r²SCAN+rVV10's mean errors by pass marks that we fixed beforehand. Its measurements are mostly of small molecules, and its desorptions mostly of weakly bound ones, near 200 K. The 55 free-energy barriers to desorption from metals were 22% off, mostly too high, which passes, but is no better than guessing one value for all (rev-vdW-DF2 was 30% off, mostly too low, and misses). Without Au and Ag r²SCAN+rVV10's error is 32%, which would miss. The 31 on bare oxides and graphite were 18% off, which passes (rev-vdW-DF2 was 29% off, and misses). The 20 prefactors of desorption were 1.5 decades off, mostly too high, which only just passes, but is no better than guessing one value for all. The 16 free-energy barriers to a first reaction on metals were 26% off, mostly too low, which misses (rev-vdW-DF2 was 26% off, mostly too low, and misses). The 14 free-energy barriers to a layer's decomposition on metals were 51% off, mostly too high, which misses, and is no better than guessing one value for all (rev-vdW-DF2 was 50% off, and misses). The worst was four times too high, in a perfect layer that left its fragments no free site, and 3 more layers gave no value. The 10 chances that a precursor reacts at a collision were 4.2 decades off, too high in 8, which misses, and is no better than guessing one value for all (rev-vdW-DF2 was 4.0 decades off, too high in 8, and misses). About half of those references are our estimates from the dose that saturates a face, whereas the calculation is for its best site. The 12 chances that H₂ or CH₄ reacts at a collision with a metal were 1.6 decades off, too high in 12, which passes (rev-vdW-DF2 was 1.0 decades off, too high in 10, and passes). The 43 full layers' densities were 27% off, which misses. On metals the outcome was right for 42 of 43 molecules that react on heating, and 18 of 27 that leave whole, which misses. Another 5 of its slowest cases hadn't ended. No rate was checked for a precursor of Mo, Ru or Hf, on a native oxide, or for any precursor on a layer. These are calculated steps on ideal slabs, and no forecast of whether or where a film grows, even where the methods agree. A rule that we built on such steps called 22 of 50 published cases of selective deposition rightly (44%), where always saying “no selectivity” gets 25."], "members": [{"member": "BuSH [butanethiol]", "note": "BuSH → SBu* + H*, by S–H scission. In r²SCAN+rVV10 that rate is 10^-3.5 s⁻¹. By r²SCAN+rVV10 at 250 °C its H could return within a second, so its rate holds only if that H is carried off.", "r²SCAN+rVV10": 1.72, "rev-vdW-DF2": 1.77, "optB88-vdW": 1.76}, {"member": "SiMe₃(NMe₂) [(dimethylamino)trimethylsilane]", "note": "SiMe₃(NMe₂) → C₅H₁₄NSi* + H*, by C–H scission. Its saddle is very loose, or another motion's. In r²SCAN+rVV10 that rate is 10^-7.1 s⁻¹. By r²SCAN+rVV10 at 250 °C its H could return within a second, so its rate holds only if that H is carried off. A ligand's leaving with one of the face's H wasn't among the sorts that were searched, and its top might be lower.", "r²SCAN+rVV10": 2.09, "rev-vdW-DF2": 2.14, "optB88-vdW": 2.05}, {"member": "aniline", "note": "aniline → NHPh* + H*, by N–H scission. In r²SCAN+rVV10 that rate is 10^-10.9 s⁻¹. By r²SCAN+rVV10 at 250 °C its H could return within a second, so its rate holds only if that H is carried off.", "r²SCAN+rVV10": 2.49, "rev-vdW-DF2": 2.56, "optB88-vdW": 2.51}], "agreement": {"margin": 0.05, "all methods": {"on_each_member's_sign": {"agree": 3, "disagree": 0}, "on_each_pair's_order": {"agree": 3, "disagree": 0}}, "rev-vdW-DF2 against r²SCAN+rVV10": {"on_each_member's_sign": {"agree": 3, "disagree": 0}, "on_each_pair's_order": {"agree": 3, "disagree": 0}, "mean_difference": 0.0567, "mean_absolute_difference_as_percent_of_the_mean_size": 2.7, "mean_absolute_difference_in_changes_between_members_as_percent_of_their_mean_size": 2.6}, "optB88-vdW against r²SCAN+rVV10": {"on_each_member's_sign": {"agree": 3, "disagree": 0}, "on_each_pair's_order": {"agree": 3, "disagree": 0}, "mean_difference": 0.00667, "mean_absolute_difference_as_percent_of_the_mean_size": 1.6, "mean_absolute_difference_in_changes_between_members_as_percent_of_their_mean_size": 10.4}}}]}